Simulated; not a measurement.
{"formula": "BaZr(AsO4)2", "space_group": "C2/m", "property": "Seebeck coefficient against doping and temperature", "of": {"carriers": "holes"}, "method": {"name": "Boltzmann equation at a constant relaxation time, on r²SCAN's bands with spin–orbit coupling", "program": "The DFT code and BoltzTraP2 26.3.1", "known_error": "In our only tests with gaps over 1 eV in r²SCAN, on three oxides and TiCoSb, whose gaps reach 2.2 eV, it fell short of all 14 measured coefficients, typically by a third."}, "notes": ["BoltzTraP2 interpolated the bands from 172 k-points that symmetry leaves distinct, and misses further points near the edges by about 1 meV.", "Each mass is that of one parabolic band with as many holes and the same conductivity or Seebeck coefficient.", "While one sign of carrier conducts, the coefficient depends on how the relaxation time changes with energy, and not on its length. The second set of values has scattering in proportion to the density of states, which in doped crystals missed measurements by more, nearly always falling short, and sometimes had the wrong sign.", "Doping only moves the Fermi level in the static crystal's bands, which is crude at 10²¹ per cm³. Phonon drag and polarons are left out, and whether the crystal can be so doped or so heated isn't calculated.", "The remaining notes are on the crystal's structure and ground state.", "The gap in r²SCAN is typically 20 to 30% too narrow, by our tests."], "caution": "Some of these results are doubtful; see the notes after them.", "values": {"net_doping_per_cm3": [1e+18, 1e+19, 1e+20, 1e+21], "seebeck_coefficient_microvolt_per_K": {"300 K": [727, 528, 331, 139], "600 K": [794, 596, 398, 202], "900 K": [835, 637, 439, 242]}, "seebeck_coefficient_with_scattering_by_density_of_states_microvolt_per_K": {"300 K": [684, 486, 291, 118], "600 K": [762, 564, 366, 172], "900 K": [800, 601, 403, 206]}, "seebeck_coefficient_by_axis_microvolt_per_K": {"best conducting": {"300 K": [734, 536, 339, 147], "600 K": [790, 591, 393, 194], "900 K": [817, 619, 420, 221]}, "second": {"300 K": [713, 515, 317, 120], "600 K": [783, 584, 387, 196], "900 K": [844, 646, 448, 257]}, "third": {"300 K": [737, 539, 346, 194], "600 K": [909, 711, 513, 317], "900 K": [922, 723, 524, 320]}}, "conductivity_over_relaxation_time_1e18_per_ohm_m_s": {"300 K": [0.0071, 0.071, 0.7, 6.6], "600 K": [0.0059, 0.059, 0.58, 5.5], "900 K": [0.0048, 0.048, 0.48, 4.6]}, "conductivity_over_relaxation_time_by_axis_1e18_per_ohm_m_s": {"best conducting": {"300 K": [0.013, 0.13, 1.3, 13], "600 K": [0.011, 0.11, 1.1, 10], "900 K": [0.0086, 0.086, 0.85, 8.0]}, "second": {"300 K": [0.0077, 0.077, 0.76, 6.7], "600 K": [0.0056, 0.056, 0.56, 5.1], "900 K": [0.0046, 0.046, 0.46, 4.4]}, "third": {"300 K": [0.00066, 0.0066, 0.065, 0.59], "600 K": [0.00099, 0.01, 0.1, 1.1], "900 K": [0.0013, 0.013, 0.13, 1.4]}}, "fermi_level_below_the_valence_band_top_eV": {"300 K": [-0.16, -0.1, -0.03, 0.04], "600 K": [-0.37, -0.25, -0.13, 0.01], "900 K": [-0.6, -0.42, -0.24, -0.05]}, "conductivity_mass_in_electron_masses": {"300 K": [4.0, 4.0, 4.0, 4.3], "600 K": [4.8, 4.8, 4.8, 5.1], "900 K": [5.8, 5.8, 5.9, 6.1]}, "seebeck_mass_in_electron_masses": {"300 K": [6.1, 6.1, 6.0, 5.5], "600 K": [5.1, 5.1, 5.1, 4.9], "900 K": [4.7, 4.7, 4.7, 4.6]}, "highest_power_factor_over_relaxation_time_1e10_W_per_m_K2_s": {"300 K": 13, "600 K": 23, "900 K": 27}, "doping_at_that_power_factor_per_cm3": {"300 K": 7e+20, "600 K": 1e+21, "900 K": 1e+21}, "seebeck_coefficient_at_that_power_factor_microvolt_per_K": {"300 K": 170, "600 K": 202, "900 K": 242}, "gap_of_these_bands_eV": 4.51}, "structure": {"cell": {"a": 8.633, "b": 5.59, "c": 7.992, "beta": 93.53}, "sites": [["Ba", "2a", 0, 0, 0], ["Zr", "2c", 0, 0, 0.5], ["As", "4i", 0.3689, 0, 0.7183], ["O", "4i", 0.233, 0, 0.5587], ["O", "4i", 0.3069, 0, 0.9104], ["O", "8j", 0.0199, 0.2527, 0.3067]], "relaxed_in": "r²SCAN", "starting_structure": "a calculated one from the Materials Project"}, "ground_state": {"method": "r²SCAN", "program": "dft", "energy_above_hull_meV_per_atom": 0, "magnetic_order": "none"}, "notes_on_the_results": {"notes": ["The bands have a gap of 4.51 eV, against a gap of 4.51 eV without spin–orbit coupling.", "Within 0.3 eV of their top, the valence bands have maxima at the zone-boundary point k = (1, 0, 0) (one valley), at the zone-boundary point k = (0, 0, 0.5) (one valley, 0.12 eV lower), at the zone-boundary point k = (1, 0, 0) (one valley, 0.17 eV lower) and at Γ (one valley, shared by 2 bands, 0.23 eV lower). Here k is in the reciprocal axes of the conventional cell. Valleys with a barrier of under 15 meV between them count as one.", "The values without an axis are for grains of all orientations side by side. In so low a symmetry the axes are the conductivity's principal ones, which are found anew at each doping and temperature. It can conduct under 5% as well along the third as it does at best, so the coefficient there is of little use.", "The highest power factor is sought among the dopings of 10¹⁷ to 10²¹ per cm³ that give the coefficient the carriers' own sign, and leave the Fermi level within 0.5 eV of the gap. At 600 and 900 K it is still rising at one of those limits."]}, "run_times": {"this_property": ["r²SCAN+SOC single point with band energies, 2 runs (12 atoms, 48 k-points): 17 s (bands at 70 k-points) and 22 s (bands at 134 k-points) on 16 vCPUs (AMD EPYC).", "BoltzTraP2, band interpolation and Boltzmann transport (12 atoms, 13 bands, 172 irreducible k-points): 6 s on 4 vCPUs (AMD EPYC).", "BoltzTraP2, band interpolation and search for valleys (12 atoms, 13 bands, 172 irreducible k-points): 2 s on 4 vCPUs (AMD EPYC).", "Together these used 11 vCPU-minutes."]}}